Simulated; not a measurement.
{"material": "A free film of polar orthorhombic (Pca2₁) HfO2 with (110) faces, 8 layers of cations thick, at its crystal's own lattice, with 3 × (HCl taken up) on each face of the cell", "series": ["A free film of polar orthorhombic (Pca2₁) HfO2 with (110) faces, 8 layers of cations thick, at its crystal's own lattice, with both faces ended alike. What changes is the ending.", "A free film of HfO2 with faces that come from the fluorite cube's {110}, 8 layers of cations thick, at its crystal's own lattice, with 3 × (HCl taken up) on each face of the cell. What changes is the phase and its face.", "A free film of polar orthorhombic (Pca2₁) HfO2 with (110) faces, 8 layers of cations thick, at its crystal's own lattice, with n × (HCl taken up) on each face of the cell. What changes is the number n.", "A free film of a compound in the phase polar orthorhombic (Pca2₁) with (110) faces, 8 layers of cations thick, at its crystal's own lattice, with 3 × (HCl taken up) on each face of the cell. What changes is the compound."], "method": "Plane-wave PAW DFT in VASP 6.6.1, with static nuclei and a 600 eV cutoff, on a neutral periodic film of Hf16O32Cl6H6 with 14 Å of vacuum and a dipole correction. It was cut from the crystal's r²SCAN+rVV10 structure (indexed on a cell of 5.225, 5.015 and 5.038 Å at 90.0°, 90.0° and 90.0°), with a face of 5.038 × 7.242 Å at 90.0°. Energies are on a 2×1 k-mesh that is shifted off Γ. Levels are on a 2×2 one with Γ, which can miss a band's edge, and so are HSE06's energies, as differences from r²SCAN+rVV10's. One-shot HSE06 is HSE06's energy and levels on r²SCAN+rVV10's orbitals, without self-consistency. There is no vibrational energy, substrate or electrode. The learned potential PET-MAD, with an electrostatic term of ours, relaxed 1226 arrangements of a face on 3 cuts of the crystal, with the inside held, and then 80 whole films. It also relaxed 2 starts made from the forms that like films take at another thickness or strain, in a smaller cell or in a like compound, or with one of its own faces on both sides. With steps from PET-MAD, r²SCAN+rVV10 relaxed 3 structures, and this is the lowest that keeps the phase. The others ended +0.04 and +0.07 eV from it. No larger cell was searched, and no other phase unless this film or a like one fell into it. Every atom was free, with no symmetry. The other functionals' values are single points on that structure and on its crystal's. By our own marks, a film keeps its phase if at most a twentieth of its middle layers' bonds break, as few are new, and as vectors they lie within 0.35 Å of the crystal's on average. A bond that moves by over 1.2 Å counts as broken.", "known_errors": ["We have no measured energy for this sort of ending.", "The crystals' ionisation energies in HSE06, one-shot or self-consistent, against 9 from photoemission on oxides and GaN: 7% off on average (our mark is 10%), and 3 are too large in size; the changes between them are 71% off (mark 50%), and 24 of 27 go the right way. This missed our marks.", "A search with twice the effort, from another seed, found a lower form, by over 0.02 J/m², in 3 of 34 films with an ending or moved ions that keep their phase. The largest gain was 0.09 J/m², or 8% of their mean surface energy.", "The records give the forms so found, but a film with no such start may have missed as much.", "With hydrogen on the faces, the levels depend on which of several nearly tied arrangements is lowest. In 33 of our first 94 watered films with several forms, those within 0.1 eV of each other differed by over 0.5 eV in the vacuum's step, and by up to 1.9 eV, or 30% of an ionisation energy.", "In PBEsol, Quantum ESPRESSO's energies for each area differ from VASP's by 1.1% on average, in 82 of our bare films.", "On average over the 348 of our bare HfO2 films that had both, one-shot HSE06 differs from self-consistent HSE06 by 0.3% in the energy for each area, +0.05 eV (+0.6%) in the ionisation energy and +0.13 eV (+2.5%) in the gap.", "Another code, our DFT code, with its own PAW files, puts the polar, antipolar and tetragonal crystals' r²SCAN+rVV10 energies over the monoclinic's within 2.1 meV per cation of VASP's, and within 3.5%."], "doubts": ["Some of these results are doubtful; see the notes after them."], "thickness_at_the_crystal's_density_nm": 1.45, "r²SCAN+rVV10_phase": "Of the 78 bonds that its middle has as cut, it has broken 0, and it has made 0 new. As vectors they lie 0.09 Å from the crystal's. The coordination there is 6.7. So it keeps its phase.", "energies": {"about": "The film's energy over that of its crystal and the gases, for the area of its two faces, so it's their mean. The cell takes up 6 HCl, as free molecules at 0 K.", "surface_energy_J_per_m2": {"r²SCAN+rVV10": -0.244, "r²SCAN": -0.232, "PBEsol": -0.325, "LDA": -0.596, "one-shot HSE06": -0.185}, "the_compound's_usual_phase": "monoclinic (P2₁/c)", "the_film's_energy_over_that_phase's_crystal_and_the_gases_meV_per_cation": {"r²SCAN+rVV10": -24.6, "r²SCAN": -4.2, "PBEsol": -32.6, "LDA": -120.9, "one-shot HSE06": 19.2}, "its_own_crystal's_part_of_that_meV_per_cation": {"r²SCAN+rVV10": 44.8, "r²SCAN": 61.7, "PBEsol": 60.0, "LDA": 48.6, "one-shot HSE06": 71.9}, "coverage": "8.22 × (HCl taken up) per nm²", "energy_of_the_change_from_the_bare_film_eV": {"for": "each (HCl taken up)", "r²SCAN+rVV10": -1.759, "r²SCAN": -1.559, "PBEsol": -1.524, "LDA": -1.874, "one-shot HSE06": -1.41, "methods_agree_on_the_sign": "yes"}}, "r²SCAN+rVV10_stress": {"about": "The film's stress beyond its crystal's, as the mean of its two faces. It's positive where a face would shrink, and x is along the cell's first axis."}, "r²SCAN+rVV10_polarisation": {"cations'_mean_shift_against_the_anions_along_x_y_and_the_normal_A": {"in_the_crystal": [-0.287, 0.0, 0.0], "in_the_film's_middle": [-0.266, -0.001, 0.001]}, "about_that_shift": "The film's is the crystal's, plus the mean change in each middle cation's offset from the centre of the 8 anions that are its nearest in the unstrained crystal.", "that_shift_in_the_middle_along_the_crystal's_as_percent_of_it": 93}, "levels_eV": {"about_the_edges": "Against the vacuum beside each face. The film's own edges are its last filled and first empty levels, wherever in the film they lie. The crystal's edges are those of the bulk, placed by the mean potential at the middle layers' cations, so they leave out surface states and confinement.", "the_film's_own_edges": {"r²SCAN+rVV10": {"top": {"ionisation_energy": 7.95, "electron_affinity": 3.74}, "bottom": {"ionisation_energy": 7.78, "electron_affinity": 3.56}, "gap": 4.21}, "one-shot HSE06": {"top": {"ionisation_energy": 8.6, "electron_affinity": 3.26}, "bottom": {"ionisation_energy": 8.42, "electron_affinity": 3.09}, "gap": 5.33}}, "the_crystal's_edges": {"r²SCAN+rVV10": {"top": {"ionisation_energy": 8.7, "electron_affinity": 3.69}, "bottom": {"ionisation_energy": 8.52, "electron_affinity": 3.52}, "gap": 5.01}, "one-shot HSE06": {"top": {"ionisation_energy": 9.45, "electron_affinity": 3.18}, "bottom": {"ionisation_energy": 9.28, "electron_affinity": 3.01}, "gap": 6.27}}, "change_in_the_crystal's_ionisation_energy_from_the_bare_film_as_the_faces'_mean": {"r²SCAN+rVV10": 2.37, "one-shot HSE06": 2.38, "methods_agree_on_the_sign": "yes"}}, "r²SCAN+rVV10_structure": {"about": "Coordinations are Hoppe's effective ones, with their weighted bond lengths. An anion's charge is Bader's, with its hydrogens'. A face's anions are those down to 1.2 Å under its outer layer of cations.", "space_group_within_0.05_A": "P1", "its_cut_leaves_two_like_faces": true, "the_crystal": {"coordination": 6.8, "bond_A": 2.131, "bader_charge_e": 2.66, "anions": ["4 O on 3 cations at 2.10 Å, -1.32 e", "4 O on 4 cations at 2.17 Å, -1.34 e"]}, "layers_of_cations_from_the_top": {"coordination": [6.6, 6.4, 6.7, 6.7, 6.7, 6.8, 6.6, 6.2], "bond_A": [2.209, 2.135, 2.129, 2.127, 2.127, 2.129, 2.141, 2.208], "bader_charge_e": [2.62, 2.64, 2.66, 2.66, 2.66, 2.66, 2.65, 2.59]}, "spacings_between_them_A": [1.676, 1.987, 1.618, 2.022, 1.603, 2.015, 1.612], "their_changes_from_the_crystal's_percent": [6.7, -2.9, 3.0, -1.2, 2.0, -1.6, 2.6], "each_face's_anions_and_any_foreign_ones_inside": {"top": ["2 Cl on 1 cation at 2.52 Å, -0.66 e", "1 Cl on 2 cations at 2.58 Å, -0.68 e", "3 O on 3 cations at 2.07 Å, -1.29 e", "1 OH on 3 cations at 2.24 Å, -0.68 e", "1 OH2 on 1 cation at 2.16 Å, -0.01 e"], "bottom": ["2 Cl on 1 cation at 2.40 Å, -0.64 e", "1 Cl on 2 cations at 2.61 Å, -0.67 e", "3 O on 3 cations at 2.07 Å, -1.30 e", "1 OH on 3 cations at 2.20 Å, -0.67 e", "1 OH2 on 0 cations, +0.03 e"]}, "cell_A": [[5.038, 0.0, 0.0], [0.0, 7.242, 0.0], [0.0, 0.0, 32.0]], "fractional_positions": {"Cl": "0.6677 0.2634 0.7806; 0.0285 0.6974 0.7747; 0.1606 0.1485 0.7284; 0.6766 0.1036 0.2902; 0.2369 0.4336 0.2432; 0.2048 0.9603 0.2369", "H": "0.5729 0.9793 0.7738; 0.3498 0.8203 0.7683; 0.3444 0.5394 0.7403; 0.8584 0.7105 0.2766; 0.5595 0.7605 0.2347; 0.8512 0.7719 0.2194", "O": "0.5345 0.8589 0.7611; 0.4643 0.5346 0.7161; 0.9402 0.5087 0.6969; 0.6343 0.0153 0.6864; 0.1071 0.8110 0.6748; 0.4972 0.3100 0.6489; 0.5868 0.6972 0.6468; 0.0021 0.2602 0.6460; 0.5032 0.0099 0.6004; 0.0919 0.6040 0.6000; 0.0043 0.9803 0.5961; 0.6009 0.4874 0.5744; 0.1078 0.2815 0.5590; 0.4954 0.7817 0.5358; 0.6114 0.1590 0.5329; 0.9956 0.7624 0.5313; 0.4970 0.4843 0.4881; 0.1117 0.0882 0.4861; 0.9958 0.4652 0.4835; 0.6088 0.9659 0.4598; 0.1030 0.7605 0.4456; 0.5040 0.2651 0.4227; 0.5911 0.6447 0.4191; 0.0032 0.2373 0.4186; 0.0817 0.5535 0.3743; 0.5006 0.9835 0.3720; 0.9994 0.9382 0.3706; 0.6078 0.4385 0.3450; 0.1313 0.2317 0.3324; 0.4549 0.7377 0.3178; 0.9676 0.7159 0.3048; 0.7309 0.6990 0.2363", "Hf": "0.7562 0.7604 0.7077; 0.7205 0.2832 0.7045; 0.2385 0.5340 0.6558; 0.2654 0.0423 0.6518; 0.7559 0.2409 0.5939; 0.7425 0.7564 0.5895; 0.2476 0.0137 0.5428; 0.2465 0.5296 0.5394; 0.7469 0.7181 0.4797; 0.7481 0.2329 0.4762; 0.2449 0.4910 0.4305; 0.2552 0.0057 0.4251; 0.7648 0.2031 0.3672; 0.7368 0.7179 0.3625; 0.2502 0.4906 0.3155; 0.2227 0.9625 0.3135"}}, "notes_on_the_results": {"doubts": ["Some of its molecules are on no cation, and can turn at little cost, so its levels and the vacuum's step are those of just one of many nearly tied arrangements."]}, "run_times": ["a crystal's r²SCAN+rVV10 relaxation in VASP, with steps from PET-MAD (12 atoms): 430 s on 8 vCPUs (AMD EPYC).", "a search of the faces with the learned potential PET-MAD, 8 runs (48 to 60 atoms): 126 to 450 s each on 16 vCPUs (AMD EPYC, Intel Xeon).", "a film's r²SCAN+rVV10 relaxation in VASP, with steps from PET-MAD, 4 runs (48 to 60 atoms): 416 to 1,257 s each on 16 vCPUs (AMD EPYC).", "relaxations with the learned potential PET-MAD, 9 runs (48 to 60 atoms): 26 to 71 s each on 8 vCPUs (AMD EPYC, Intel Xeon).", "a film's single points in VASP, in r²SCAN+rVV10, r²SCAN, PBEsol and the LDA, with Bader's charges by critic2, 2 runs (48 to 60 atoms): 598 to 847 s each on 16 vCPUs (AMD EPYC).", "a film's one-shot HSE06 single point in VASP, after one in r²SCAN+rVV10, 2 runs (48 to 60 atoms): 619 to 1,185 s each on 16 vCPUs (AMD EPYC).", "a crystal's single points in VASP, in r²SCAN+rVV10, r²SCAN, PBEsol and the LDA, with Bader's charges by critic2, 2 runs (12 atoms): 138 to 257 s each on 8 vCPUs (AMD EPYC, Intel Xeon).", "a crystal's one-shot HSE06 single point in VASP, after one in r²SCAN+rVV10, 3 runs (12 atoms): 124 to 135 s each on 8 vCPUs (AMD EPYC, Intel Xeon).", "a crystal's r²SCAN+rVV10 relaxation in VASP, with steps from PET-MAD (12 atoms): 473 s on 16 vCPUs (AMD EPYC).", "a crystal's single points in VASP, in r²SCAN+rVV10, r²SCAN, PBEsol and the LDA, with Bader's charges by critic2 (12 atoms): 176 s on 16 vCPUs (AMD EPYC).", "a film's HSE06 single point in VASP, after one in r²SCAN+rVV10 (48 atoms): 3,309 s on 32 vCPUs (Intel Xeon).", "a crystal's HSE06 single point in VASP, after one in r²SCAN+rVV10 (12 atoms): 1,012 s on 32 vCPUs (AMD EPYC).", "a molecule's r²SCAN+rVV10 relaxation in VASP, and its single points in the other functionals (2 atoms): 239 s on 16 vCPUs (AMD EPYC)."]}